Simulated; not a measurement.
{"formula": "BaPd2F8", "space_group": "C2/m", "property": "a calculation that gave no result", "of": {"calculation": "a fit to the energies of spin orders", "settings": {"transition": "Néel"}}, "method": {"name": "a fit to the energies of spin orders, for the crystal as relaxed in r²SCAN", "program": "The DFT code for the ground state"}, "notes": ["The remaining notes are on the crystal's structure and ground state.", "r²SCAN can choose the wrong magnetic order, or give one to a crystal that really has none."], "caution": "The crystal's structure or ground state is in some doubt; see the notes after the results.", "structure": {"cell": {"a": 9.693, "b": 8.212, "c": 4.459, "beta": 102.21}, "sites": [["Ba", "2a", 0, 0, 0], ["Pd", "4i", 0.381, 0, 0.7084], ["F", "4i", 0.1762, 0, 0.6324], ["F", "4i", 0.4045, 0, 0.2179], ["F", "8j", 0.1159, 0.2664, 0.2796]], "relaxed_in": "r²SCAN", "starting_structure": "a calculated one from the Alexandria database"}, "ground_state": {"method": "r²SCAN", "program": "dft", "energy_above_hull_meV_per_atom": 106, "magnetic_order": "antiferromagnetic"}, "notes_on_the_results": {"notes": ["The calculation in r²SCAN gave no ordering temperature. The couplings were to be fitted to the energies of collinear orders. 16 runs were made, in cells of up to 22 atoms, of which 10 are left out, for moments that changed their sizes or directions. The k-meshes have 30 to 36 points. That leaves too few to fix the couplings, so there are no values. Spins that turn over or change size with their order don't follow a Heisenberg model.", "The remaining notes are on the crystal's structure and ground state.", "Without a U, the gap in r²SCAN of a compound with moments on an open d shell can be several times too narrow."]}, "run_times": {"this_calculation": ["r²SCAN single point, 18 runs (22 atoms, spin-polarised): from 6 s (36 k-points) to 14 s (32 k-points) on 16 vCPUs (AMD EPYC), summing to 3.0 min.", "r²SCAN single point, 8 runs (spin-polarised): from 14 s (11 atoms, 60 k-points) to 28 s (22 atoms, 30 k-points) on 4 vCPUs (AMD EPYC), summing to 2.9 min.", "Together these used 59 vCPU-minutes."]}}